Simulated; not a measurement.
{"formula": "Ca2In8Ga", "space_group": "P4/mmm", "property": "orbital make-up of the electronic states", "method": {"name": "r²SCAN, with Löwdin's projections of the states", "program": "our DFT code", "known_error": "In our tests on 61 crystals, our DFT code and VASP agreed within 0.05 eV on a centre and 1 point on a share nine times in ten, but another choice of orbitals often changes a share by 10 to 60% of itself, and typically moves a centre by 0.1 eV, or by 0.3 for an early metal's d and 0.7 for a metal's p."}, "notes": ["Our DFT code projects the states on free atoms' orbitals, made orthogonal by Löwdin's method, and our own script averages over energy, so counts and shares are approximate.", "A shell's centre is the mean energy of the middle 80% of its filled states, over all its element's atoms, and its marks are the means around their 10% and 90% points. Its count includes its share of the bonds, so a formally empty shell has one too.", "Energies are from the Fermi level, and states are counted down to −17 eV. A shell may have gaps between its marks, so its centre is a mean and needn't be a level. Weight in a distant band can pull a mark far out, and the centre too.", "Densities of states are of both spins, and are converged to about 5%, except beside narrow peaks and in dips. Those at the Fermi level are averaged over about 0.1 eV, so beside a steep edge they take in its tail.", "The rest of the states lies in shells that aren't named, such as most elements' outer s, or in no orbital, as between the atoms. Most metals' empty p shells aren't projected on, so their neighbours' counts and shares take in part of that weight.", "The empty d shell of Ca is projected on for the shares, and not for the counts.", "The d shell of Ca is wide enough to take in part of the neighbours' states, so its weight at the Fermi level can be too high.", "These states are calculated without spin–orbit coupling, which would split In 5p."], "structure": {"cell": {"a": 4.819, "c": 12.233}, "sites": [["Ca", "2g", 0, 0, 0.3135], ["In", "2e", 0, 0.5, 0.5], ["In", "2h", 0.5, 0.5, 0.3087], ["In", "4i", 0, 0.5, 0.1305], ["Ga", "1a", 0, 0, 0]], "relaxed_in": "r²SCAN", "starting_structure": "a calculated one from the Alexandria database"}, "values": {"filled_shells": {"In 5s": {"electrons_per_atom": 1.3, "centre_eV": -4.98, "lower_mark_eV": -8.2, "upper_mark_eV": -1.3}, "In 5p": {"electrons_per_atom": 2.0, "centre_eV": -2.95, "lower_mark_eV": -7.3, "upper_mark_eV": -0.5}, "Ga 4s": {"electrons_per_atom": 1.1, "centre_eV": -6.48, "lower_mark_eV": -9.6, "upper_mark_eV": -1.6}, "Ga 4p": {"electrons_per_atom": 2.2, "centre_eV": -4.09, "lower_mark_eV": -7.6, "upper_mark_eV": -1.1}}, "states_at_the_fermi_level_per_eV_per_atom": 0.4, "mean_states_per_eV_per_atom_in_ranges_from_the_fermi_level": {"−1.5 to 0 eV": 0.44, "−0.3 to 0 eV": 0.47, "0 to 0.3 eV": 0.37, "0 to 1.5 eV": 0.45}, "shares_at_the_fermi_level_percent": {"In 5p": 57, "In 5s": 19, "Ca 3d": 15, "Ga 4p": 4, "Ga 4s": 2, "the rest": 3}, "states_at_the_fermi_level_per_eV_per_atom_of_its_element": {"Ca 3d": 0.34, "In 5s": 0.1, "In 5p": 0.31, "Ga 4s": 0.075, "Ga 4p": 0.19}}, "ground_state": {"method": "r²SCAN", "program": "our DFT code", "energy_above_hull_meV_per_atom": 61, "magnetic_order": "none"}, "notes_on_the_results": {"notes": ["Within 1.5 eV of the Fermi level the density of states, per eV and atom and averaged over about 0.1 eV, is highest (0.57) at +1.45 eV. Within 1.5 eV of the Fermi level it is lowest (0.36) at +0.35 eV."]}, "run_times": {"this_property": ["Our DFT code, r²SCAN single point with density of states, 2 runs (11 atoms, 192 k-points, 1,176-point k-mesh for the density of states): 22 to 23 s each on 16 vCPUs (AMD EPYC).", "Of these, the runs added for the analysis of the shells (methods run: r²SCAN) used 5.9 vCPU-minutes.", "Of these, the runs added for the analysis of the Fermi level (methods run: r²SCAN) used 6.1 vCPU-minutes.", "A calculation may also rest on runs that weren't added for it."]}}